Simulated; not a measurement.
{"formula": "TaRhSn", "space_group": "F-43m", "property": "surface energy and band edges", "of": {"face": "(3 3 1)", "terminations": ["half a plane of Ta, with Sn at 0.71 Å beneath it as cut", "half a plane of Ta, with Rh at 0.35 Å beneath it as cut"]}, "method": {"name": "r²SCAN on a slab, with HSE06 for the band edges that are marked so", "program": "dft", "known_error": "In our tests on ten faces, ionisation energies were on average 0.4 eV off in HSE06 and 0.8 in r²SCAN, and up to 1.1 and 1.7 too low (MgO), and seven faces' affinities 0.3 and 0.4 eV off on average, and up to 0.9 and 1.2; the surface energy is untested."}, "notes": ["The band edges given are the crystal's own.", "The surface stress is rough: in our test on one face of a metal, it went from 0.8 to 1.9 N/m with the mesh and the thickness.", "The cut leaves half of one plane on each side, and a face that ends in a whole plane can have very different values.", "The cut breaks 17.0 Ta–Sn (3.08 Å), 9.7 Ta–Rh (2.67 Å) and 7.3 Rh–Sn (2.67 Å) bonds per nm², for the two new faces together.", "The slab's two sides differ, so its energy and stress are their means, and any pair of numbers is in the order of the terminations.", "The slab is bare and stoichiometric. A learned potential (PET-OMat) chose its cut and starting positions, from which r²SCAN relaxed it, with its middle held. A reconstruction may have been missed.", "The remaining notes are on the crystal's structure and ground state.", "In an intermetallic compound, boride, carbide or silicide of a transition metal, the gap in r²SCAN can be too wide as well as too narrow.", "With spin–orbit coupling a gap in r²SCAN is usually too narrow, so it needn't be nearer the real one than the gap without."], "caution": "Some of these results are doubtful; see the notes after them.", "values": {"mean_surface_energy_J_per_m2": 2.32, "ionisation_energy_eV": [4.71, 5.14], "electron_affinity_eV": [3.48, 3.92], "ionisation_energy_hse06_eV": [4.85, 5.35], "electron_affinity_hse06_eV": [3.23, 3.73], "work_function_eV": [4.02, 4.46], "mean_tensile_surface_stress_averaged_over_directions_N_per_m": 0.7, "outer_atoms_move_out_from_slab_middle_A": [{"Ta": -0.33}, {"Ta": -1.96}]}, "structure": {"cell": {"a": 6.155}, "sites": [["Ta", "4a", 0, 0, 0], ["Rh", "4c", 0.25, 0.25, 0.25], ["Sn", "4b", 0.5, 0.5, 0.5]], "relaxed_in": "r²SCAN", "starting_structure": "a calculated one from the Materials Project", "slab": {"atoms": 84, "thickness_A": 19.8, "surface_cell": {"a": 8.7, "b": 9.73, "gamma": 77.1}}}, "ground_state": {"method": "r²SCAN", "program": "dft", "energy_above_hull_meV_per_atom": 0, "magnetic_order": "none"}, "notes_on_the_results": {"notes": ["Relaxing forms new Ta–Ta bonds of 2.87 Å.", "It moves Ta atoms by up to 2.2 Å, so the values are of a face that has rearranged, and may no longer end as it was cut.", "The slab has no gap, because its faces have states of their own or charge passes between them. Moments or a larger reconstruction could open a gap and lower the energy.", "The band edges in HSE06 rest on its gap for the crystal, of 1.62 eV. In our tests on eight semiconductors of Ru or Ir, HSE06's gaps were 0.3 eV wider than measured on average, and r²SCAN's were the nearer in six.", "HSE06 was run on a mesh that is coarse for a slab with no gap, so its band edges are less sure.", "The values leave out spin–orbit coupling, which takes the crystal's gap from 1.22 to 1.12 eV, and can move both band edges.", "Another cut of this face gives 2.3 J/m², as the mean of its two sides."]}, "run_times": {"this_property": ["The learned potential PET-OMat, first guess at the structure, which DFT may not use (3 atoms): 7 s on 4 vCPUs (Intel Xeon).", "The learned potential PET-OMat, screening and relaxations of candidate slabs, 5 runs (at most 128 atoms): from 29 s (1 face) to 64 s (7 faces) on 16 vCPUs (Intel Xeon), summing to 3.4 min.", "r²SCAN relaxation in a fixed cell, 4 runs (cell with vacuum): from 31 s (21 atoms, 12 k-points, 5 steps) to 88 s (30 atoms, 36 k-points, 6 steps) on 4 vCPUs, summing to 3.9 min.", "r²SCAN relaxation in a fixed cell (21 atoms, 54 k-points, cell with vacuum, 5 steps): 4 s on one H100 GPU.", "r²SCAN relaxation in a fixed cell (30 atoms, 36 k-points, cell with vacuum, 5 steps): 75 s on 16 vCPUs (AMD EPYC).", "r²SCAN single point, 3 runs: from 29 s (3 atoms, 3,588 k-points) to 43 s (30 atoms, 81 k-points, cell with vacuum) on 16 vCPUs (AMD EPYC), summing to 1.7 min.", "r²SCAN single point, 3 runs: from 46 s (3 atoms, 3,510 k-points) to 75 s (3 atoms, 3,211 k-points) on 4 vCPUs, summing to 3.1 min.", "r²SCAN single point (30 atoms, 78 k-points, cell with vacuum): 5 s on one H100 GPU.", "r²SCAN relaxation in a fixed cell, 6 runs (cell with vacuum): from 36 s (42 atoms, 36 k-points, 5 steps) to 9.4 min (84 atoms, 20 k-points, 7 steps) on 16 vCPUs, summing to 23 min.", "r²SCAN single point, 15 runs: from 9 s (18 atoms, 169 k-points, cell with vacuum) to 12 min (84 atoms, 42 k-points, cell with vacuum) on 16 vCPUs, summing to 41 min.", "r²SCAN single point, 7 runs: from 5 s (6 atoms, 128 k-points) to 74 s (30 atoms, 16 k-points, cell with vacuum) on 4 vCPUs (Intel Xeon), summing to 3.1 min.", "r²SCAN single point with band energies, 2 runs (bands at 26 k-points, cell with vacuum): 2.8 min (30 atoms, 117 k-points) and 3.8 min (42 atoms, 78 k-points) on 16 vCPUs (Intel Xeon).", "r²SCAN single point with band energies, 2 runs (3 atoms, bands at 1 k-point): 4 s (6×6×6 k-mesh) and 4 s (5×5×5 k-mesh) on 4 vCPUs (Intel Xeon).", "HSE06 single point with band energies (3 atoms, 6×6×6 k-mesh, bands at 1 k-point): 16 s on 16 vCPUs (AMD EPYC).", "HSE06 single point, 4 runs (cell with vacuum): from 85 s (21 atoms, 20 k-points) to 18 min (60 atoms, 9 k-points) on 16 vCPUs (Intel Xeon), summing to 28 min.", "Together these used 29 vCPU-hours and 9 s of an H100.", "These runs were for 6 cuts of its faces together."]}}